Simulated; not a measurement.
{"formula": "Ba2Mg3H10", "space_group": "C2/m", "property": "Bader charges", "method": {"name": "r²SCAN, with Bader's analysis of the density", "program": "our DFT code", "known_error": "In our tests on over 100 crystals, our DFT code's and VASP's mean charges of an element differed by 0.01 e in the median, and by about 0.3 e at most, in perchlorates, where our DFT code's match a calculation with all the electrons."}, "notes": ["Sites are numbered by element in the order of the structure's list, and are given only where an element's atoms differ by 0.05 e or more.", "A Bader charge is not an oxidation state: in a salt it's usually smaller, and in an alloy it also counts how the atoms share the space.", "Our own script averages the atoms' charges, and gives any maximum of the density on a bond between two like atoms of a non-metal or metalloid to those atoms.", "The remaining notes are on the crystal's structure and ground state.", "The gap in r²SCAN is typically 20 to 30% too narrow, by our tests."], "structure": {"cell": {"a": 17.936, "b": 5.835, "c": 7.836, "beta": 111.92}, "sites": [["Ba", "4i", 0.1149, 0, 0.7238], ["Ba", "4i", 0.215, 0, 0.3064], ["Mg", "4g", 0, 0.2457, 0], ["Mg", "4i", 0.3266, 0, 0.988], ["Mg", "4i", 0.4268, 0, 0.5547], ["H", "4e", 0.25, 0.25, 0], ["H", "4h", 0, 0.2811, 0.5], ["H", "4i", 0.0226, 0, 0.1804], ["H", "4i", 0.2671, 0, 0.7265], ["H", "4i", 0.3651, 0, 0.2552], ["H", "4i", 0.4771, 0, 0.8231], ["H", "8j", 0.1097, 0.2405, 0.0177], ["H", "8j", 0.1502, 0.2639, 0.4847]], "relaxed_in": "r²SCAN", "starting_structure": "a calculated one from the Materials Project"}, "values": {"mean_charges_e": {"Ba": 1.46, "Mg": 1.66, "H": -0.79}, "charges_of_unlike_sites_e": {"H1": -0.79, "H2": -0.8, "H3": -0.81, "H4": -0.75, "H5": -0.78, "H6": -0.85, "H7": -0.81, "H8": -0.76}, "mean_basin_volumes_Å3": {"Ba": 25.8, "Mg": 5.8, "H": 12.1}}, "ground_state": {"method": "r²SCAN", "program": "our DFT code", "energy_above_hull_meV_per_atom": 0, "magnetic_order": "none"}, "run_times": {"this_property": ["Our DFT code, r²SCAN single point with Bader charges (30 atoms, 120 k-points): 12 s on 16 vCPUs (AMD EPYC)."]}}